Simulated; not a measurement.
{"formula": "Zr3NiIrPtAl3", "space_group": "P-6", "property": "electric field gradients and quadrupole couplings", "method": {"name": "r²SCAN", "program": "our DFT code", "known_error": "These runs use's own PAW data, which differ from the ground state's."}, "notes": ["The gradients are for atoms at rest. Vzz is the tensor's principal value of largest size. A coupling is the size of eQVzz/h, for the isotope's tabulated quadrupole moment Q (Stone, IAEA, INDC(NDS)-0833, 2021).", "Spin–orbit coupling is left out, which can move the gradients at and beside Ir and Pt. In our tests it moved some heavy elements' by next to nothing, and Bi's in Bi₂Se₃ by over half.", "We haven't compared a gradient at Pt with measurement, so the known error doesn't cover it."], "caution": "Some of these results are doubtful; see the notes after them.", "values": {"sites": {"Zr": {"Vzz_1e21_V_per_m2": 5.58, "asymmetry": 0.0, "isotope": "91Zr", "quadrupole_coupling_size_MHz": 23.7, "highest_NQR_line_MHz": 7.12}, "Ni": {"Vzz_1e21_V_per_m2": 3.49, "asymmetry": 0.0, "isotope": "61Ni", "quadrupole_coupling_size_MHz": 13.7, "highest_NQR_line_MHz": 6.84}, "Ir": {"Vzz_1e21_V_per_m2": 49.1, "asymmetry": 0.0, "Vzz_axis": "along c", "isotope": "191Ir", "quadrupole_coupling_size_MHz": 969, "highest_NQR_line_MHz": 485}, "Pt": {"Vzz_1e21_V_per_m2": 42.1, "asymmetry": 0.0}, "Al": {"Vzz_1e21_V_per_m2": 0.9, "asymmetry": 0.72, "isotope": "27Al", "quadrupole_coupling_size_MHz": 3.18, "highest_NQR_line_MHz": 0.882}}}, "structure": {"cell": {"a": 7.148, "c": 3.453}, "sites": [["Zr", "3j", 0.0071, 0.4039, 0], ["Ni", "1a", 0, 0, 0], ["Ir", "1d", "1/3", "2/3", 0.5], ["Pt", "1f", "2/3", "1/3", 0.5], ["Al", "3k", 0.2467, 0.2456, 0.5]], "relaxed_in": "r²SCAN", "starting_structure": "a calculated one from the Open Quantum Materials Database"}, "ground_state": {"method": "r²SCAN", "program": "our DFT code", "energy_above_hull_meV_per_atom": 1, "magnetic_order": "none"}, "notes_on_the_results": {"notes": ["By Löwdin's projections in our DFT code, Ir's d orbitals hold 7.99 electrons, and dxy + dx²−y² − (dxz + dyz)/2 − dz² is +0.02, with z along the axis of Vzz. These counts move charge from anions to cations, so they compare only between sites with like neighbours, and to about 0.03 electron. A positive imbalance makes Vzz more positive, but uneven p orbitals, which aren't counted, often outweigh it.", "The gradient at Pt is what is left of large parts that cancel.", "The gradient at Ir is less sure than the known error says.", "The gradient at Ni is less sure than the known error says. In our repeats of gradients over 0.3 × 10²¹ V/m² that passed our other checks, our DFT code's and VASP's sizes differed by over a quarter at 17 of 48 sites of Ni, against 4% of the sites of most other elements.", "At Zr, Ni, Pt and Al, a coarser mesh of k-points may change the gradient by up to a quarter, or by 0.04 × 10²¹ V/m² where it is small."]}, "run_times": {"this_property": ["Our DFT code, r²SCAN single point with electric field gradients (9 atoms, 3,456 k-points): 2.9 min on 4 vCPUs (Intel Xeon).", "Our DFT code, r²SCAN single point with electric field gradients on a coarser k-mesh as a check (9 atoms, 1,458 k-points): 88 s on 4 vCPUs (Intel Xeon).", "Our DFT code, r²SCAN single point (9 atoms, 686 k-points): 32 s on 4 vCPUs (AMD EPYC).", "Together these used 20 vCPU-minutes."]}}